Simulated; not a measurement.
{"formula": "Ti2MnPdSb2", "space_group": "R3m", "property": "relaxed structure and formation energy", "method": {"name": "r²SCAN", "program": "dft", "known_error": "On magnetic metals in our tests, it missed measured formation enthalpies by 0.08 eV per atom and volumes by 2% on average. Its competing phases and elements may have used one too. Put on one zero, their energies agreed within 0.13 meV per atom in nine of ten, but about one magnetic run in fifty ended in another state."}, "notes": ["A learned potential took the relaxation's first steps, and DFT finished it. No distortion of lower symmetry was looked for, except any that an order of spins or orbitals brings, so the crystal may be unstable against one.", "The values with spin–orbit coupling rest on a further run, with no atom moved and the spins started along c. All the others leave it out.", "The hull is built from a list of measured and predicted phases of these elements, in the same method. Most of those were relaxed by a learned potential and then loosely by DFT, which in a few left the potential's cell as it was.", "In our tests the cohesive energies of 22 transition metals missed by 0.4 eV per atom on average, and a compound carries its elements' errors in proportion.", "The states at the Fermi level are averaged over about 0.1 eV.", "A label such as Ti1 counts that element's sites, in the structure's order.", "Our list of phases has no other structure of this formula, so none was compared.", "r²SCAN can give a metal moments that are too large, or that the real one lacks, and can choose the wrong order."], "structure": {"cell": {"a": 4.338, "c": 21.234}, "sites": [["Ti", "3a", 0, 0, 0], ["Ti", "3a", 0, 0, 0.4941], ["Mn", "3a", 0, 0, 0.1204], ["Pd", "3a", 0, 0, 0.6239], ["Sb", "3a", 0, 0, 0.2428], ["Sb", "3a", 0, 0, 0.7504]], "relaxed_in": "r²SCAN", "before_relaxation": {"source": "a calculated one, made by putting other elements into a structure from the Materials Project or the Crystallography Open Database and relaxing it with the learned potential PET-OMat", "space_group": "R3m", "cell": {"a": 4.323, "c": 20.926}, "sites": [["Ti", "3a", 0, 0, 0], ["Ti", "3a", 0, 0, 0.4874], ["Mn", "3a", 0, 0, 0.1149], ["Pd", "3a", 0, 0, 0.62], ["Sb", "3a", 0, 0, 0.2375], ["Sb", "3a", 0, 0, 0.7492]]}}, "values": {"formation_energy_eV_per_atom": -0.53, "energy_above_hull_meV_per_atom": 30, "cohesive_energy_eV_per_atom": 4.16, "band_gap_eV": 0.0, "states_at_fermi_level_per_eV_per_atom": 0.36, "unenhanced_sommerfeld_coefficient_mJ_per_K2_per_mol_of_atoms": 0.85, "density_g_per_cm3": 7.21, "volume_Å3_per_atom": 19.23, "magnetic_order": "antiferromagnetic", "kind_of_order_is_decided_in_this_method": true, "net_moment_μB_per_formula_unit": 0.0, "formation_energy_with_spin_orbit_eV_per_atom": -0.527, "band_gap_with_spin_orbit_eV": 0.0, "states_at_fermi_level_with_spin_orbit_per_eV_per_atom": 0.36, "dimensions_of_bonding": 3, "is_polar": true, "nearest_neighbours_Å": {"Ti–Mn": 2.56, "Mn–Sb": 2.6, "Ti–Pd": 2.66}, "neighbours": {"Ti1": "1 Mn at 2.56 Å, 3 Pd at 2.66 Å and 6 Sb (3 at 3.07 and 3 at 3.16 Å)", "Ti2": "3 Mn at 2.65 Å, 1 Pd at 2.76 Å and 6 Sb (3 at 2.99 and 3 at 3.05 Å)", "Mn": "4 Ti (1 at 2.56 and 3 at 2.65 Å) and 4 Sb (1 at 2.60 and 3 at 2.62 Å)", "Pd": "4 Ti (3 at 2.66 and 1 at 2.76 Å) and 4 Sb (1 at 2.69 and 3 at 2.70 Å)", "Sb1": "1 Mn at 2.60 Å, 3 Pd at 2.70 Å and 6 Ti (3 at 3.05 and 3 at 3.16 Å)", "Sb2": "3 Mn at 2.62 Å, 1 Pd at 2.69 Å and 6 Ti (3 at 2.99 and 3 at 3.07 Å)"}, "lowest_mixture_of_other_formulas": [{"formula": "TiSb", "space_group": "P6_3/mmc", "share_of_atoms": 0.667, "formation_energy_eV_per_atom": -0.567, "structure_is_from": "the Materials Project"}, {"formula": "MnPd", "space_group": "P4/mmm", "share_of_atoms": 0.333, "formation_energy_eV_per_atom": -0.544, "structure_is_from": "the Materials Project"}], "energy_above_that_mixture_meV_per_atom": 30}, "notes_on_the_results": {"notes": ["The formation energy is relative to ω-Ti (lower in r²SCAN than its usual form), antiferromagnetic δ-Mn (lower in r²SCAN than its usual form), fcc Pd (ferromagnetic in r²SCAN, unlike the real metal; the moments lower it by about 10 meV per atom) and rhombohedral Sb."]}, "run_times": {"relaxation_and_ground_state": ["r²SCAN single point, 4 runs (spin-polarised): from 26 s (6 atoms, 108 k-points) to 57 s (6 atoms, 500 k-points, light settings) on 4 vCPUs (AMD EPYC), summing to 3.1 min.", "r²SCAN single point, 4 runs (12 atoms, spin-polarised, light settings): from 18 s (256 k-points) to 45 s (196 k-points) on 16 vCPUs (AMD EPYC), summing to 2.1 min.", "r²SCAN relaxation (6 atoms, 392 k-points, spin-polarised, 6 steps): 15 s on 16 vCPUs (AMD EPYC).", "r²SCAN single point, 6 runs (6 atoms): from 14 s (500 k-points, light settings) to 49 s (864 k-points, spin-polarised) on 4 vCPUs (AMD EPYC), summing to 2.4 min.", "r²SCAN single point, 4 runs (12 atoms, spin-polarised): from 10 s (256 k-points, light settings) to 28 s (196 k-points, light settings) on 16 vCPUs (AMD EPYC), summing to 84 s.", "r²SCAN single point with band energies (12 atoms, 432 k-points, bands at 111 k-points, spin-polarised): 44 s on 16 vCPUs (AMD EPYC).", "r²SCAN single point with density of states (12 atoms, 100 k-points, 800-point k-mesh for the density of states, spin-polarised): 25 s on 16 vCPUs (AMD EPYC).", "r²SCAN+SOC single point with density of states (12 atoms, 100 k-points, 800-point k-mesh for the density of states): 2.8 min on 16 vCPUs (AMD EPYC).", "Together these used 2.4 vCPU-hours."]}}